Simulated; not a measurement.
{"formula": "C13H10Br2N2O", "space_group": "C2/c", "property": "Bader charges", "method": {"name": "r²SCAN+rVV10, with Bader's analysis of the density", "program": "our DFT code", "known_error": "In our tests on over 100 crystals, our DFT code's and VASP's mean charges of an element differed by 0.01 e in the median, and by about 0.3 e at most, in perchlorates, where our DFT code's match a calculation with all the electrons."}, "notes": ["Sites are numbered by element in the order of the structure's list, and are given only where an element's atoms differ by 0.05 e or more.", "A Bader charge is not an oxidation state: in a salt it's usually smaller, and in an alloy it also counts how the atoms share the space.", "Our own script averages the atoms' charges, and gives any maximum of the density on a bond between two like atoms of a non-metal or metalloid to those atoms.", "The remaining notes are on the crystal's structure and ground state.", "In a crystal of molecules, the gap in r²SCAN+rVV10 was typically 35 to 45% narrower than by G₀W₀ in our tests."], "structure": {"cell": {"a": 27.844, "b": 4.593, "c": 9.556, "beta": 93.68}, "sites": [["C", "4e", 0, 0.1422, 0.25], ["C", "8f", 0.0679, 0.3248, 0.4972], ["C", "8f", 0.0742, 0.1042, 0.3998], ["C", "8f", 0.1073, 0.4401, 0.5747], ["C", "8f", 0.1203, -0.0045, 0.3834], ["C", "8f", 0.1529, 0.3294, 0.556], ["C", "8f", 0.1598, 0.1065, 0.4617], ["H", "8f", 0.0353, 0.2367, 0.8011], ["H", "8f", 0.0323, 0.4034, 0.5152], ["H", "8f", 0.1024, 0.3877, 0.15], ["H", "8f", 0.1253, 0.1775, 0.8088], ["H", "8f", 0.1954, 0.0211, 0.4483], ["O", "4e", 0, 0.4122, 0.25], ["N", "8f", 0.0349, 0.0188, 0.8209], ["Br", "8f", 0.2066, 0.4834, 0.6645]], "relaxed_in": "r²SCAN+rVV10", "starting_structure": "a measured one from the Crystallography Open Database"}, "values": {"mean_charges_e": {"C": 0.19, "H": 0.16, "O": -1.29, "N": -1.33, "Br": -0.09}, "charges_of_unlike_sites_e": {"C1": 1.98, "C2": -0.01, "C3": 0.39, "C4": 0.0, "C5": -0.02, "C6": -0.12, "C7": 0.02, "H1": 0.49, "H2": 0.07, "H3": 0.08, "H4": 0.07, "H5": 0.09}, "mean_basin_volumes_Å3": {"C": 10.0, "H": 5.5, "O": 15.6, "N": 14.0, "Br": 37.7}}, "ground_state": {"method": "r²SCAN+rVV10", "program": "our DFT code", "energy_above_hull_meV_per_atom": 281, "magnetic_order": "none"}, "notes_on_the_results": {"notes": ["The remaining notes are on the crystal's structure and ground state.", "Its volume ends 6% smaller than in the measured structure from which it began. The calculation leaves out thermal and zero-point expansion."]}, "run_times": {"this_property": ["Our DFT code, r²SCAN+rVV10 single point with Bader charges (56 atoms, 60 k-points): 40 s on 16 vCPUs (Intel Xeon)."]}}